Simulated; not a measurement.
{"material": "amorphous Ge₄₀Sb₉Te₅₁", "nominal_atomic_percent": {"Ge": 40.0, "Sb": 9.0, "Te": 51.0}, "how_its_cells_were_made": "A learned potential (a NEP) cooled 6 melts of about 99 atoms (starting temperature 1200 K) at 0.7 to 6.3 K/ps, under 0.3 GPa, and another, PET-MAD, annealed them. VASP, in r²SCAN+rVV10 without spin, then relaxed each glass's atoms and volume at 0 K. The melts were cooled under a load, which was chosen to bring six trial glasses near their measured densities. So fast a quench leaves more disorder than a real glass has, and the composition may really crystallise or unmix.", "remarks": ["Some of these results are doubtful; see the notes after them."], "cell": "Number 5 of 5. One cell's values scatter about the glass's.", "atoms_in_the_cell": {"Ge": 41, "Sb": 10, "Te": 52}, "structure": {"method": "A learned potential's quench, last relaxed in r²SCAN+rVV10 by our DFT code.", "cubic_cell_side_angstrom": 14.796, "positions_angstrom": {"Ge": [[14.66, 3.58, 5.88], [13.14, 14.41, 3.92], [3.96, 2.29, 14.1], [12.92, 3.92, 11.04], [9.46, 13.02, 6.15], [0.27, 9.87, 12.62], [5.37, 5.25, 4.85], [6.64, 12.02, 8.44], [4.81, 0.05, 13.25], [2.05, 4.36, 1.87], [12.5, 7.06, 5.63], [11.12, 0.47, 9.97], [7.11, 7.84, 6.91], [3.71, 4.12, 12.35], [11.46, 4.22, 8.94], [9.7, 12.71, 2.1], [1.75, 14.38, 0.31], [9.87, 1.85, 2.54], [12.35, 12.35, 11.83], [9.59, 7.27, 7.62], [9.45, 5.79, 3.25], [4.68, 8.68, 6.68], [13.38, 10.34, 3.2], [2.4, 0.42, 4.51], [12.3, 3.48, 4.9], [13.91, 14.3, 6.33], [4.78, 4.7, 9.06], [5.42, 11.44, 13.45], [13.64, 11.57, 13.8], [4.77, 6.77, 10.51], [2.2, 7.45, 14.79], [13.45, 6.8, 1.47], [5.37, 1.16, 9.62], [14.38, 13.32, 0.65], [7.0, 4.25, 1.05], [5.24, 12.76, 2.22], [3.4, 14.5, 2.25], [2.04, 10.85, 6.63], [6.62, 11.87, 4.31], [12.69, 8.15, 9.47], [9.19, 4.55, 12.78]], "Sb": [[2.41, 7.94, 10.2], [2.46, 3.28, 8.18], [11.32, 1.56, 13.5], [10.9, 8.67, 13.12], [6.5, 0.96, 7.13], [2.9, 9.14, 12.8], [4.1, 10.05, 8.97], [1.87, 8.0, 3.82], [6.91, 8.78, 0.93], [14.14, 13.18, 10.01]], "Te": [[3.88, 6.57, 1.82], [3.95, 2.24, 5.77], [13.56, 7.7, 12.64], [0.46, 9.0, 1.29], [2.79, 1.11, 9.91], [13.43, 1.36, 11.53], [11.63, 7.98, 3.22], [11.91, 4.66, 13.41], [14.03, 1.69, 7.79], [14.21, 6.08, 8.0], [6.7, 4.99, 7.27], [11.47, 12.1, 4.16], [6.41, 14.23, 11.27], [9.68, 2.72, 10.41], [8.53, 10.29, 2.76], [12.45, 0.28, 1.06], [7.03, 7.33, 4.23], [10.27, 13.9, 12.27], [11.0, 1.22, 5.06], [5.33, 6.19, 12.99], [2.83, 13.12, 13.09], [0.48, 12.49, 2.97], [3.89, 10.31, 4.71], [1.05, 5.21, 14.26], [4.69, 2.02, 1.83], [10.4, 5.23, 6.02], [12.58, 12.58, 7.78], [6.07, 3.34, 10.92], [0.35, 1.82, 3.7], [7.71, 9.8, 13.3], [8.54, 14.13, 8.57], [8.11, 14.15, 3.99], [8.12, 10.62, 6.63], [10.95, 10.37, 10.82], [11.66, 10.53, 0.33], [1.38, 1.9, 14.11], [6.57, 13.63, 0.06], [10.41, 6.53, 10.07], [11.41, 9.08, 7.1], [8.8, 6.28, 0.49], [0.53, 4.97, 10.35], [11.72, 3.97, 2.37], [6.47, 8.62, 9.85], [8.33, 2.44, 14.3], [5.19, 13.37, 6.53], [4.31, 10.55, 1.01], [3.18, 6.54, 6.2], [1.68, 13.61, 6.59], [7.85, 3.46, 3.54], [0.14, 5.7, 3.52], [0.31, 10.53, 10.02], [14.69, 9.54, 5.54]]}}, "density": {"method": "The volume that VASP's r²SCAN+rVV10 gave after the learned potential's quench.", "known_error": "It was about 4% under the measured density in 32 chalcogenide glasses and films.", "g_per_cm3": 5.55}, "thermal_conductivity": {"method": "Calculated by the harmonic theory of Allen and Feldman, in r²SCAN+rVV10 without spin, by our plane-wave PAW DFT code. That relaxed the cell's atoms again at its volume, to 0.003 eV/Å, and found its force constants by perturbation theory, at 300 eV and Γ. They were interpolated to 4×4×4 wavevectors. The long-ranged forces of the Born charges are left out in this cell, where the filled and empty levels at that k-point, which may be a defect's, lie within 0.5 eV, and the levels there are smeared by 0.05 eV. A mode's diffusivity sums its couplings to the others by the heat flux, and we gave that sum's delta function a Gaussian's standard deviation of 0.3 meV, which is four spacings of the lower half of the modes. The modes have Bose–Einstein statistics, and the structure is frozen at every temperature. Anharmonicity, the long free paths of sound waves, any electrons' heat and a film's interfaces are left out.", "known_error": "It usually reads low, and it failed its check on changes. For about 35 chalcogenide glasses and films at room temperature, it gave a median of about 0.75 of the measured value, and 0.6 to 1.15 for eight in ten. Most bulk selenides read about 0.7, as did Ge₂Sb₂Te₅, the best-measured film, while one laboratory's films and two Te-rich glasses mostly read high. It followed the changes among bulk Ge–Ga–Se glasses, but among like tellurides it did worse than assuming none. Other temperatures are unchecked, and many such glasses soften or crystallise below 600 K.", "at_300_k_w_per_m_k": 0.161, "along_x_y_and_z_at_300_k_w_per_m_k": [0.149, 0.177, 0.156], "by_temperature_w_per_m_k": {"100 K": 0.149, "150 K": 0.156, "200 K": 0.159, "250 K": 0.16, "300 K": 0.161, "400 K": 0.161, "500 K": 0.162, "600 K": 0.162}}, "notes_on_the_results": {"remarks": ["1 of the 6 melts showed Bragg peaks at first, and ended amorphous only when cooled again, faster.", "1 of the 6 melts ended with crystallites or stacked layers, and is left out."]}, "run_times": ["r²SCAN+rVV10 relaxation, perturbation theory and Allen–Feldman sums in our DFT code (103 atoms): 2,828 s on 16 vCPUs (AMD EPYC)."]}